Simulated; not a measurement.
{"formula": "PtH2I6", "space_group": "C2/c", "property": "orbital make-up of the electronic states", "method": {"name": "r²SCAN+rVV10, with Löwdin's projections of the states", "program": "our DFT code", "known_error": "In our tests on 61 crystals, our DFT code and VASP agreed within 0.05 eV on a centre and 1 point on a share nine times in ten, but another choice of orbitals often changes a share by 10 to 60% of itself, and typically moves a centre by 0.1 eV, or by 0.3 for an early metal's d and 0.7 for a metal's p."}, "notes": ["Our DFT code projects the states on free atoms' orbitals, made orthogonal by Löwdin's method, and our own script averages over energy, so counts and shares are approximate.", "A shell's centre is the mean energy of the middle 80% of its filled states, over all its element's atoms, and its marks are the means around their 10% and 90% points. Its count includes its share of the bonds, so a formally empty shell has one too.", "Energies are from the valence-band top, and states are counted down to −12 eV, or −17 for I 5p. A shell may have gaps between its marks, so its centre is a mean and needn't be a level. Weight in a distant band can pull a mark far out, and the centre too.", "The shares of the highest filled and the lowest empty state are means over any states that are degenerate with them. Those within 0.3 eV can differ, since a flatter band nearby can outweigh that state.", "The rest of the states lies in shells that aren't named, such as most elements' outer s, or in no orbital, as between the atoms. Most metals' empty p shells aren't projected on, so their neighbours' counts and shares take in part of that weight.", "These states are calculated without spin–orbit coupling, which would split I 5p and Pt 5d."], "caution": "The crystal's structure or ground state is in some doubt; see the notes after the results.", "values": {"filled_shells": {"Pt 5d": {"electrons_per_atom": 8.6, "centre_eV": -3.84, "lower_mark_eV": -5.2, "upper_mark_eV": -1.4}, "H 1s": {"electrons_per_atom": 0.7, "centre_eV": -4.73, "lower_mark_eV": -5.2, "upper_mark_eV": -3.5}, "I 5p": {"electrons_per_atom": 5.1, "centre_eV": -2.02, "lower_mark_eV": -4.9, "upper_mark_eV": -0.4}}, "shares_within_0.3_eV_of_the_valence_band_top_percent": {"I 5p": 96, "Pt 5d": 3, "the rest": 1}, "shares_within_0.3_eV_of_the_conduction_band_bottom_percent": {"I 5p": 67, "Pt 5d": 29, "the rest": 4}, "shares_of_the_highest_filled_state_percent": {"I 5p": 98, "Pt 5d": 1, "the rest": 1}, "shares_of_the_lowest_empty_state_percent": {"I 5p": 64, "Pt 5d": 32, "the rest": 5}}, "structure": {"cell": {"a": 14.474, "b": 12.843, "c": 6.846, "beta": 108.73}, "sites": [["Pt", "4e", 0, 0.0749, 0.25], ["H", "8f", 0.1247, 0.4781, 0.8299], ["I", "8f", 0.1085, 0.0745, 1.0004], ["I", "8f", 0.1231, 0.2196, 0.4666], ["I", "8f", 0.1275, 0.3987, 0.0198]], "relaxed_in": "r²SCAN+rVV10", "starting_structure": "a calculated one from the Alexandria database"}, "ground_state": {"method": "r²SCAN+rVV10", "program": "our DFT code", "energy_above_hull_meV_per_atom": 27, "magnetic_order": "none"}, "notes_on_the_results": {"notes": ["The remaining notes are on the crystal's structure and ground state.", "In our tests on compounds of Rh, Ir, Pd, Pt or Au with oxygen or a halogen, so narrow a gap in r²SCAN+rVV10 was typically 45 to 65% narrower than HSE06's, which may itself be too wide."]}, "run_times": {"this_property": ["Our DFT code, r²SCAN+rVV10 single point with density of states (18 atoms, 36 k-points, 324-point k-mesh for the density of states): 2.2 min on 16 vCPUs (Intel Xeon)."]}}